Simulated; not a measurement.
{"material": "P6₃/mmc NiAs(10-11) on P6₃/mmc Ti₂AlC(0001)", "family": "joints between two conductors", "design": {"substrate": "Ti2AlC", "film": "NiAs", "fit": 1}, "method": "One abrupt interface between two stoichiometric slabs in vacuum, at 0 K, with the film strained to the substrate. Indices are on the axes of each space group's standard setting. Each crystal was relaxed beforehand in r²SCAN+rVV10 in VASP. The learned potential PET-MAD ranked its faces and endings, and with D3 chose the arrangement, and but for magnetic metals and some other magnets set the film's thinning and inner displacements and each slab's far face, which DFT holds as they are. r²SCAN+rVV10 in our DFT code (PAW, 480 eV, dipole correction) relaxed up to 6 Å on each side of the interface, and the same atoms of each slab alone, for up to three pairs of endings. The values are those of the pair with the highest work of separation less the cost of its two cuts, which is the potential's less what the bare slabs gain in DFT.", "check_against_measurements": {"summary": "The works were compared with published values for 30 pairs. The 6 pairs of solid elements, whose values rest on estimated surface energies, were 0.27 J/m² off (root mean square), but the 24 of a metal on a carbide, nitride or boride, mostly measured as liquid drops and then raised by 28% (the median by which the solid metals' calculated surface energies exceed their liquids' measured surface tensions), were 1.3 J/m² too high on average, and their differences hardly beat predicting none (1.15 against 1.26 J/m²). The work functions of 41 faces, nearly all of elements, were 0.31 eV off, and 0.11 eV too low on average. Works between other compounds, and the distance, are unchecked. About a fifth of the library was added after this comparison: most of its magnets, ordered alloys and semimetals, every crystal of over 24 atoms, and those with Pr, Nd or a noble gas.", "properties": {"work of separation": {"bar": "missed, with an error in a change of 1.18 J/m², against a bar of 0.45 and 1.44 for predicting no change", "least_change_taken_as_resolved": "1.45 J/m²"}, "contact potential": {"bar": "missed, with an error in a change of 0.41 eV, against a bar of 0.30 and 0.82 for predicting no change", "least_change_taken_as_resolved": "0.45 eV"}}}, "warnings": ["Nothing tests how far the two crystals would react in time, or whether this interface could be grown. Other faces, endings or oxygen contents can give very different values."], "substrate": {"formula": "Ti2AlC", "space_group": "P6_3/mmc", "lattice_lengths_A": [3.052, 3.052, 13.682], "face": "(0001)", "cells_in_the_ending": 1, "outer_planes_before_relaxing": "Ti, C at 1.1 Å, Ti at 2.3 Å", "on_the_relaxed_bare_face": "each element's outermost atom lies at a depth of 0.0 Å for Ti, 1.1 Å for C and 4.6 Å for Al", "bare_work_function_eV": 4.82}, "film": {"formula": "NiAs", "space_group": "P6_3/mmc", "lattice_lengths_A": [3.593, 3.593, 4.999], "face": "(10-11)", "cells_in_the_ending": 1, "outer_planes_before_relaxing": "NiAs, As at 0.4 Å, Ni at 1.5 Å, NiAs at 2.8 Å", "on_the_relaxed_bare_face": "each element's outermost atom lies at a depth of 0.0 Å for As and 0.5 Å for Ni", "note": "The lattice lengths are the unstrained crystal's, and the bare levels the strained film's.", "bare_work_function_eV": 5.05}, "fit": "3 cells of NiAs(10-11) on 8 of Ti₂AlC(0001), with [11-2-3] along [11-20], in 64.5 Å² and 124 atoms; the film is strained by +2.6% and −0.9% in the plane and −0.6% along its normal", "values": {"work_of_separation_J_per_m2": 4.48, "shortest_distance_across_A": 2.46, "contact_potential_eV": 0.23}, "standard_errors": {"work_of_separation_J_per_m2": 0.06, "contact_potential_eV": 0.05, "shortest_distance_across_A": 0.04}, "definitions": {"work_of_separation_J_per_m2": "The energy to part the interface into two relaxed slabs, with the film still strained.", "shortest_distance_across_A": "The shortest distance between an atom of the substrate and one of the film.", "contact_potential_eV": "The film's work function less the substrate's, on the bare faces that join.", "standard_errors": "Rough allowances for tied endings, a field in a slab, charge in r²SCAN's bands or a semimetal's gap on the k-mesh. They aren't statistical, and leave out the method's own error."}, "search": ["the learned potential PET-MAD, with D3's dispersion, relaxed 64 placings of 4 pairs of endings, and has a work of separation of 4.85 J/m² for this one", "Ti₂AlC ends, before relaxing and in one cell of its face, in Ti, C at 1.1 Å, Ti at 2.3 Å", "NiAs ends, before relaxing and in one cell of its face, in NiAs, As at 0.4 Å, Ni at 1.5 Å, NiAs at 2.8 Å"], "other_endings": ["in the same DFT with NiAs ending in Ni, NiAs at 1.2 Å, As at 1.5 Å, Ni at 2.6 Å, which ranks 0.11 J/m² behind: contact potential +0.13 eV and work of separation 4.35 J/m², with a bare work function of 4.95 eV for NiAs and Ni–Ti nearest across (its joined cell's furthest atom, of Ni, moved 2.16 Å; less sure, for a rearranged joined cell, a rearranged bare slab and the start of a reaction or of mixing)", "another pair of endings ties with the first, in this ranking or in the potential's alone, so its values could have come first"], "bonding": "shortest distance across 2.46 Å (As–Ti, the film's atom first); contacts within 1.17 times their covalent radii and 0.7 Å of both atoms' shortest: As–Ti 26.3 per nm² at 2.46–3.09 Å, Ni–Ti 12.4 per nm² at 2.58–3.18 Å", "structure": {"cell_A": [[-6.104, 0.0, 0.0], [3.052, -10.572, 0.0], [0.0, 0.0, 38.4]], "symbols": "Al Ti C Ti Al Ti C Ti Al Ti C Ti Al Ti C Ti Al Ti C Ti Al Ti C Ti Al Ti C Ti Al Ti C Ti Al Ti C Ti Al Ti C Ti Al Ti C Ti Al Ti C Ti Al Ti C Ti Al Ti C Ti Al Ti C Ti Al Ti C Ti Ni As Ni As Ni As Ni As Ni As Ni As Ni As Ni As Ni As Ni As Ni As Ni As Ni As Ni As Ni As Ni As Ni As Ni As Ni As Ni As Ni As Ni As Ni As Ni As Ni As Ni As Ni As Ni As Ni As Ni As", "substrate_atoms": 64, "positions_from_the_learned_potential_A": [[-1.52, -6.17, 6.87], [0.0, -7.05, 9.11], [-1.52, -7.93, 10.27], [-1.52, -6.17, 11.42], [-0.0, -7.05, 13.67], [-1.52, -6.18, 15.89], [-1.54, -7.92, 17.05], [0.0, -7.08, 18.21], [-3.05, -3.53, 6.87], [-1.52, -4.41, 9.11], [-3.05, -5.29, 10.27], [-3.05, -3.52, 11.42], [-1.53, -4.41, 13.67], [-3.05, -3.52, 15.9], [-3.05, -5.27, 17.02], [-1.48, -4.43, 18.13], [-4.57, -0.88, 6.87], [-3.05, -1.76, 9.11], [-4.58, -2.64, 10.27], [-4.58, -0.88, 11.42], [-3.05, -1.76, 13.67], [-4.58, -0.88, 15.92], [-4.57, -2.65, 17.03], [-3.05, -1.78, 18.21], [1.53, -6.17, 6.87], [-3.05, -7.05, 9.11], [1.53, -7.93, 10.27], [1.53, -6.17, 11.42], [-3.05, -7.05, 13.67], [1.53, -6.18, 15.92], [1.53, -7.95, 17.09], [-3.06, -7.0, 18.17], [0.01, -3.53, 6.87], [-4.58, -4.41, 9.11], [0.0, -5.29, 10.27], [0.0, -3.52, 11.42], [-4.58, -4.41, 13.67], [0.01, -3.53, 15.9], [0.03, -5.31, 17.05], [-4.57, -4.37, 18.28], [-1.52, -0.88, 6.87], [0.0, -1.76, 9.11], [-1.52, -2.64, 10.27], [-1.52, -0.88, 11.42], [-0.0, -1.76, 13.67], [-1.53, -0.87, 15.93], [-1.52, -2.65, 17.05], [0.03, -1.78, 18.2], [0.01, -8.81, 6.87], [1.53, -9.69, 9.11], [-3.05, -0.0, 10.27], [0.0, -8.81, 11.42], [1.53, -9.69, 13.67], [0.01, -8.82, 15.93], [-3.06, -0.01, 17.11], [1.52, -9.72, 18.34], [-3.05, -8.81, 6.87], [-1.52, -9.69, 9.11], [-6.1, -0.0, 10.27], [-3.05, -8.81, 11.42], [-1.53, -9.69, 13.67], [-3.07, -8.82, 15.92], [-0.02, -0.0, 17.08], [-1.56, -9.65, 18.18], [-1.63, -1.22, 31.53], [-3.67, -0.51, 31.1], [-5.5, -1.88, 30.6], [-1.35, -3.21, 30.55], [-3.45, -2.54, 29.46], [-5.43, -1.89, 28.27], [-1.4, -3.16, 28.15], [-2.43, -0.93, 27.96], [0.62, -3.8, 26.83], [-1.44, -3.15, 25.73], [-2.45, -0.91, 25.52], [-4.48, -2.21, 25.32], [-0.43, -1.55, 24.24], [-2.52, -0.87, 23.13], [-4.59, -2.16, 22.84], [-0.52, -3.45, 22.76], [-2.52, -2.8, 21.68], [-4.53, -2.29, 20.37], [-0.42, -3.51, 20.37], [-1.46, -1.24, 20.2], [-3.67, -8.27, 31.53], [0.4, -7.56, 31.1], [-1.44, -8.93, 30.6], [2.71, -10.26, 30.55], [0.62, -9.59, 29.46], [-1.36, -8.94, 28.27], [2.67, -10.21, 28.15], [1.64, -7.98, 27.96], [-4.47, -0.28, 26.83], [2.63, -10.2, 25.73], [1.62, -7.96, 25.52], [-0.41, -9.25, 25.32], [-2.46, -8.61, 24.24], [1.55, -7.95, 23.14], [-0.47, -9.21, 22.88], [-2.53, -10.51, 22.77], [1.57, -9.85, 21.59], [-0.39, -9.16, 20.39], [-5.44, -0.1, 20.39], [-3.3, -8.43, 20.21], [-2.65, -4.74, 31.53], [-4.69, -4.04, 31.1], [-0.42, -5.4, 30.6], [-2.37, -6.74, 30.55], [1.64, -6.07, 29.46], [-0.35, -5.42, 28.27], [-2.42, -6.69, 28.15], [-3.44, -4.46, 27.96], [-0.4, -7.33, 26.83], [-2.45, -6.67, 25.73], [-3.47, -4.44, 25.52], [0.6, -5.73, 25.32], [-1.45, -5.08, 24.24], [-3.54, -4.41, 23.15], [0.52, -5.66, 22.84], [-1.49, -6.99, 22.79], [-3.52, -6.4, 21.72], [0.53, -5.69, 20.39], [-1.44, -6.98, 20.4], [-2.62, -4.79, 20.27]], "relaxed_positions_A": [[-1.52, -6.17, 6.87], [0.0, -7.05, 9.11], [-1.52, -7.93, 10.27], [-1.52, -6.17, 11.42], [0.0, -7.05, 13.67], [-1.52, -6.17, 15.9], [-1.54, -7.92, 17.06], [-0.0, -7.06, 18.22], [-3.05, -3.53, 6.87], [-1.52, -4.41, 9.11], [-3.05, -5.29, 10.27], [-3.05, -3.52, 11.42], [-1.53, -4.41, 13.67], [-3.05, -3.51, 15.92], [-3.05, -5.26, 17.04], [-1.48, -4.42, 18.15], [-4.57, -0.88, 6.87], [-3.05, -1.76, 9.11], [-4.58, -2.64, 10.27], [-4.58, -0.88, 11.42], [-3.05, -1.76, 13.67], [-4.58, -0.87, 15.93], [-4.57, -2.64, 17.05], [-3.04, -1.77, 18.22], [1.53, -6.17, 6.87], [-3.05, -7.05, 9.11], [1.53, -7.93, 10.27], [1.53, -6.17, 11.42], [-3.05, -7.05, 13.67], [1.53, -6.17, 15.92], [1.53, -7.94, 17.09], [-3.05, -7.0, 18.19], [0.01, -3.53, 6.87], [-4.58, -4.41, 9.11], [0.0, -5.29, 10.27], [0.0, -3.52, 11.42], [-4.58, -4.41, 13.67], [0.01, -3.53, 15.92], [0.03, -5.3, 17.06], [-4.58, -4.38, 18.27], [-1.52, -0.88, 6.87], [0.0, -1.76, 9.11], [-1.52, -2.64, 10.27], [-1.52, -0.88, 11.42], [0.0, -1.76, 13.67], [-1.53, -0.87, 15.93], [-1.52, -2.64, 17.06], [0.02, -1.78, 18.2], [0.01, -8.81, 6.87], [1.53, -9.69, 9.11], [-3.05, -0.0, 10.27], [0.0, -8.81, 11.42], [1.53, -9.69, 13.67], [0.01, -8.82, 15.94], [-3.06, -0.0, 17.12], [1.53, -9.7, 18.31], [-3.05, -8.81, 6.87], [-1.52, -9.69, 9.11], [-6.1, -0.0, 10.27], [-3.05, -8.81, 11.42], [-1.53, -9.69, 13.67], [-3.07, -8.81, 15.93], [-0.02, 0.0, 17.08], [-1.56, -9.66, 18.21], [-1.66, -1.24, 31.58], [-3.7, -0.53, 31.16], [-5.53, -1.9, 30.66], [-1.38, -3.23, 30.61], [-3.47, -2.56, 29.51], [-5.46, -1.91, 28.33], [-1.43, -3.18, 28.2], [-2.45, -0.95, 28.01], [0.59, -3.82, 26.89], [-1.46, -3.17, 25.78], [-2.48, -0.93, 25.58], [-4.51, -2.23, 25.37], [-0.45, -1.57, 24.3], [-2.55, -0.89, 23.18], [-4.61, -2.18, 22.84], [-0.52, -3.48, 22.81], [-2.52, -2.84, 21.71], [-4.5, -2.2, 20.39], [-0.36, -3.48, 20.41], [-1.46, -1.24, 20.24], [-3.69, -8.29, 31.58], [0.37, -7.58, 31.16], [-1.46, -8.95, 30.66], [2.69, -10.28, 30.61], [0.6, -9.61, 29.51], [-1.39, -8.96, 28.33], [2.64, -10.23, 28.2], [1.62, -8.0, 28.01], [-4.49, -0.3, 26.89], [2.61, -10.22, 25.78], [1.59, -7.98, 25.58], [-0.44, -9.27, 25.37], [-2.49, -8.62, 24.3], [1.51, -7.95, 23.2], [-0.5, -9.23, 22.92], [-2.55, -10.53, 22.83], [1.54, -9.87, 21.65], [-0.4, -9.13, 20.42], [-5.46, -0.06, 20.44], [-3.34, -8.42, 20.24], [-2.68, -4.76, 31.58], [-4.72, -4.06, 31.16], [-0.44, -5.42, 30.66], [-2.4, -6.76, 30.61], [1.61, -6.09, 29.51], [-0.37, -5.44, 28.33], [-2.44, -6.71, 28.2], [-3.47, -4.48, 28.01], [-0.42, -7.35, 26.89], [-2.48, -6.69, 25.78], [-3.49, -4.46, 25.58], [0.58, -5.75, 25.37], [-1.47, -5.1, 24.3], [-3.57, -4.42, 23.19], [0.49, -5.68, 22.86], [-1.52, -7.0, 22.83], [-3.55, -6.44, 21.7], [0.58, -5.68, 20.4], [-1.42, -6.95, 20.41], [-2.61, -4.78, 20.31]], "largest_force_eV_per_A": 0.028}, "run_times": ["structure search with the learned potential PET-MAD and D3 (124 atoms): 443 s on 16 vCPUs (AMD EPYC).", "r²SCAN+rVV10 relaxation of a slab in our DFT code, 5 runs (60 to 124 atoms): 78 to 376 s each on 16 vCPUs (AMD EPYC, Intel Xeon).", "r²SCAN+rVV10 single point of a slab in our DFT code, 5 runs (60 to 124 atoms): 68 to 342 s each on 16 vCPUs (AMD EPYC)."]}